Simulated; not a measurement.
{"reaction": "ZrCl2(NH2)2 → ZrCl2(NH2) + NH2", "what": "Loss of NH2 from diamidodichlorozirconium as a radical, in the gas", "ligands": {"NH2": "amido"}, "about": "Each species is calculated as one uncharged molecule in vacuum, in its lowest form found, whatever its form in a real solid, liquid or vapour. Molecules are chosen to fill series, and some have never been made.", "series": ["Loss of NH2 from MCl2(NH2)2 as a radical, in the gas", "Loss of X from ZrCl2X2 as a radical, in the gas", "Loss of NH2 from Zr(NH2)2Z2 as a radical, in the gas", "Loss of NH2 from Zr(NH2)ₙCl₄₋ₙ as a radical, in the gas"], "method": {"program": "The DFT code, in Gaussian basis sets, with all electrons and scalar relativity (X2C).", "structures": "Shapes, conformers and spins were searched with the learned potential OrbMol-v2. The lowest few of each spin were then relaxed in PBE0-D3(BJ), which also gave the harmonic vibrations. That used x2c-TZVPPall on C and H, and the energies' basis on other atoms.", "energies": "Single points on those structures, each with a search for lower electronic states, in x2c-TZVPPall (quadruple zeta from K on) with added diffuse functions, and with no counterpoise correction. Open shells are unrestricted, and so is a singlet where that lowers it. Each species has the spin that is lowest in ωB97M-V, which is the main method. ωB97M(2) is a double hybrid. Its second-order term can fail badly for a partly filled d shell, above all in the first row.", "CCSD(T)": "On restricted Hartree–Fock orbitals, in x2c-TZVPPall, plus MP2's change on going to x2c-QZVPPall with added diffuse functions. Hf to Hg instead have cc-pwCVTZ-PP and cc-pwCVQZ-PP, with core potentials. The valence is correlated, with any shells just under it, and the rest is frozen. It isn't extrapolated to a complete basis.", "thermal_terms": "An ideal gas at 1 bar, of rigid rotors with PBE0-D3(BJ)'s unscaled harmonic vibrations. The entropy of modes under about 100 cm⁻¹ is damped by Grimme's formula. Only one conformer counts, so entropies and free energies of floppy molecules are rough. All the methods share these terms, and the spin–orbit shift.", "charges_and_bond_orders": "Intrinsic charges and spin populations come from the DFT code's own form of intrinsic atomic orbitals, and bond orders are Wiberg–Mayer indices in similar orbitals.", "spin_orbit_coupling": "Its shift is that of self-consistent two-component PBE0, in a triple-zeta basis with spin–orbit core potentials on heavy atoms. A light degenerate radical has its first-order lowering instead, and a free F, Cl or Br atom has its hydride's shift plus that lowering (an atom's from the DFT code's built-in PBE atom)."}, "check_against_measurements": "This reaction counts as unchecked, as the check had too few cases like it. On 30 measured transition metals' bond enthalpies (nearly all to F, Cl or methyl, and none of them to Zr or Hf), ωB97M-V is off by a mean of 18 kJ/mol (4.8%), and passes the marks that were set beforehand.", "check_of_the_search": "Of 139 random reactions that were searched again, with 2.5 times the effort and other random starts, 0 of 263 species and 2 of 32 saddles came out over 4 kJ/mol lower. The largest fall in a barrier was 41 kJ/mol (13%). The reaction enthalpies moved by a mean of 0.1 kJ/mol (0.04%). That leaves out 1 whose repeat hadn't ended.", "products_less_reactants": {"enthalpy_at_298_K_kJ_per_mol": {"ωB97M-V": 413.5, "PBE0-D3(BJ)": 403.8, "r²SCAN-D4": 398.1, "ωB97M(2)": 414.4, "CCSD(T)": 411.0}, "agreement": "The 5 values agree on its sign. They span 16 kJ/mol, or 4% of ωB97M-V's.", "its_parts_kJ_per_mol": {"ωB97M-V electronic energy": 424.8, "spin–orbit shift": -0.1, "PBE0-D3(BJ) zero-point energy": -14.8, "heating to 298 K": 3.6}, "PBE0-D3(BJ)_entropy_at_298_K_J_per_mol_K": 153, "ωB97M-V_Gibbs_energy_at_1_bar_kJ_per_mol": {"298 K": 368, "500 K": 337, "700 K": 308}, "D3(BJ)_dispersion's_part_of_PBE0's_value_kJ_per_mol": 7.2}, "the_broken_bond_in_PBE0-D3(BJ)": {"ligand": "NH2", "distances_Å": {"Zr–N": 2.008}, "bond_order": 1.12, "relaxed_force_constant_N_per_m": 330, "ligand's_intrinsic_charge_e": -0.29, "ligand's_Bader_charge_e": -0.55, "electronic_energy_to_part_the_unrelaxed_fragments_kJ_per_mol": 439, "their_relaxation_afterwards_kJ_per_mol": {"the rest": -22, "the ligand": -3}}, "ceilings_on_the_rate": {"method": "A rough ceiling, as no path was searched: the equilibrium constant, times the rate at which the two products would rejoin if every collision of hard spheres 5 Å across did so, and at most kT/h. A barrier to rejoining, a change of spin or the need to line up makes the real rate lower, perhaps by powers of ten. It's the forward rate alone, in the high-pressure limit, so a small molecule at a reactor's pressure can be far slower, and a surface far faster. The rates aren't checked against measurements, and an error of 10 kJ/mol changes one 8-fold at 300 °C. The methods share their entropies, whose error can be tenfold too, and isn't in the spread.", "200 °C": {"log10_of_the_rate_per_s": {"ωB97M-V": -27.7, "PBE0-D3(BJ)": -26.6, "r²SCAN-D4": -26.0, "ωB97M(2)": -27.8, "CCSD(T)": -27.4}, "spread_across_methods_in_powers_of_ten": 1.8, "in_ωB97M-V": {"set_by": "the products' parting", "ΔH_kJ_per_mol": 412, "log10_of_the_prefactor_of_exp(−ΔH/RT)_per_s": 17.8}}, "300 °C": {"log10_of_the_rate_per_s": {"ωB97M-V": -19.8, "PBE0-D3(BJ)": -18.9, "r²SCAN-D4": -18.4, "ωB97M(2)": -19.9, "CCSD(T)": -19.6}, "spread_across_methods_in_powers_of_ten": 1.5, "in_ωB97M-V": {"set_by": "the products' parting", "ΔH_kJ_per_mol": 411, "log10_of_the_prefactor_of_exp(−ΔH/RT)_per_s": 17.6}}, "400 °C": {"log10_of_the_rate_per_s": {"ωB97M-V": -14.3, "PBE0-D3(BJ)": -13.5, "r²SCAN-D4": -13.1, "ωB97M(2)": -14.4, "CCSD(T)": -14.1}, "spread_across_methods_in_powers_of_ten": 1.3, "in_ωB97M-V": {"set_by": "the products' parting", "ΔH_kJ_per_mol": 410, "log10_of_the_prefactor_of_exp(−ΔH/RT)_per_s": 17.5}}}, "species": [{"species": "ZrCl2(NH2)2", "name": "diamidodichlorozirconium", "formula": "H4Cl2N2Zr", "spin": "singlet", "starts_relaxed": {"by the learned potential": 32, "by DFT, until clearly higher": 1}, "in_PBE0-D3(BJ)": {"bonds_to_the_centre": [{"ligand": "Cl", "count": 2, "distances_Å": {"Zr–Cl": 2.363}, "bond_order": 0.94, "relaxed_force_constant_N_per_m": 214, "ligand's_intrinsic_charge_e": -0.41}, {"ligand": "NH2", "count": 2, "distances_Å": {"Zr–N": 2.008}, "bond_order": 1.12, "relaxed_force_constant_N_per_m": 330, "ligand's_intrinsic_charge_e": -0.29}], "angles_degrees": {"Cl–Zr–Cl": [113], "Cl–Zr–N": [109, 110], "N–Zr–N": [105]}, "centre's_charge_e": {"intrinsic": 1.4, "Bader": 2.43}, "dipole_moment_D": 3.33, "highest_filled_level_eV": -7.86, "orbital_gap_eV": 6.44, "zero_point_energy_kJ_per_mol": 135.0, "entropy_at_298_K_J_per_mol_K": 396, "strongest_harmonic_infrared_bands_[cm⁻¹,km/mol]": [[467, 131], [492, 207], [650, 166], [665, 120], [1529, 97]], "atoms_Å": "Zr 0.000 0.000 0.000; Cl -1.461 1.652 -0.849; Cl -0.142 -0.248 2.346; N -0.436 -1.758 -0.867; H 0.182 -2.312 -1.443; H -1.326 -2.233 -0.787; N 1.885 0.397 -0.548; H 2.715 0.169 -0.016; H 2.151 0.959 -1.346"}}, {"species": "ZrCl2(NH2)", "name": "amidodichlorozirconium", "formula": "H2Cl2NZr", "spin": "doublet", "⟨S²⟩_in_ωB97M-V": 0.752, "starts_relaxed": {"by the learned potential": 24, "by DFT, until clearly higher": 5}, "in_PBE0-D3(BJ)": {"bonds_to_the_centre": [{"ligand": "Cl", "count": 2, "distances_Å": {"Zr–Cl": 2.349}, "bond_order": 0.98, "relaxed_force_constant_N_per_m": 218, "ligand's_intrinsic_charge_e": -0.4}, {"ligand": "NH2", "count": 1, "distances_Å": {"Zr–N": 1.999}, "bond_order": 1.19, "relaxed_force_constant_N_per_m": 333, "ligand's_intrinsic_charge_e": -0.28}], "angles_degrees": {"Cl–Zr–Cl": [127], "Cl–Zr–N": [116]}, "centre's_charge_e": {"intrinsic": 1.08, "Bader": 1.91}, "centre's_intrinsic_spin_population": 1.06, "dipole_moment_D": 2.78, "highest_filled_level_eV": -5.48, "orbital_gap_eV": 3.55, "zero_point_energy_kJ_per_mol": 69.8, "entropy_at_298_K_J_per_mol_K": 355, "strongest_harmonic_infrared_bands_[cm⁻¹,km/mol]": [[390, 53], [475, 88], [520, 116], [656, 119], [3548, 70]], "atoms_Å": "Zr 0.000 0.000 0.000; Cl 0.401 -2.223 -0.643; Cl 1.393 1.859 -0.349; N -1.722 0.350 0.952; H -2.039 1.249 1.292; H -2.425 -0.343 1.177"}}, {"species": "NH2", "name": "aminyl radical", "formula": "H2N", "smiles": "[NH2]", "spin": "doublet", "⟨S²⟩_in_ωB97M-V": 0.753}], "run_times": ["search over shapes, conformers and spins, with the learned potential OrbMol-v2, 3 runs (3 to 9 atoms): 13 to 51 s each on 4 vCPUs (AMD EPYC).", "PBE0-D3(BJ) relaxations and vibrations, in the DFT code, 3 runs (3 to 9 atoms): 11 to 1,075 s each on 4 vCPUs (AMD EPYC).", "single points in four functionals, with PBE0's charges and bond orders, in the DFT code, 3 runs (3 to 9 atoms): 13 to 137 s each on 4 vCPUs (AMD EPYC).", "PBE0 single points without and with spin–orbit coupling, in the DFT code, 3 runs (3 to 9 atoms): 6 to 39 s each on 4 vCPUs (AMD EPYC).", "CCSD(T) in a triple-zeta basis, and MP2 in a quadruple-zeta one, in the DFT code (9 atoms): 44 s on 16 vCPUs (AMD EPYC).", "CCSD(T) in a triple-zeta basis, and MP2 in a quadruple-zeta one, in the DFT code (6 atoms): 140 s on 8 vCPUs (AMD EPYC).", "CCSD(T) in a triple-zeta basis, and MP2 in a quadruple-zeta one, in the DFT code (3 atoms): 6 s on 4 vCPUs (AMD EPYC).", "PBE0-D3(BJ) single points of the two unrelaxed fragments, in the DFT code (6 atoms): 11 s on 4 vCPUs (AMD EPYC)."]}